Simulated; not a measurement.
{"formula": "Rb2BaMo2O8", "space_group": "R-3m", "property": "band gap under pressure", "method": {"name": "r²SCAN, from cells of slightly less and more volume with the shape and atoms relaxed, at 0 K", "program": "dft", "known_error": "In our tests of r²SCAN on nine mostly stiff crystals without moments, the gap's dE/d ln V was on average 1.0 eV from the measured one and its dE/dP 7 meV per GPa, though a soft crystal's error per GPa can be many times that."}, "notes": ["The remaining notes are on the crystal's structure and ground state.", "In a wide-gap oxide of Ti, V, Nb, Ta, Mo or W, the gap in r²SCAN is typically 0 to 15% below the measured edge of absorption, by our tests."], "caution": "Some of these results are doubtful; see the notes after them.", "structure": {"cell": {"a": 6.072, "c": 22.213}, "sites": [["Rb", "6c", 0, 0, 0.1965], ["Ba", "3a", 0, 0, 0], ["Mo", "6c", 0, 0, 0.4013], ["O", "6c", 0, 0, 0.3221], ["O", "18h", 0.1597, 0.8403, 0.5733]], "relaxed_in": "r²SCAN", "starting_structure": "a calculated one from the Materials Cloud three-dimensional crystals database, as copied in the data set Massive Atomic Diversity"}, "values": {"gap_slope_with_pressure_meV_per_GPa": 0.5, "gap_slope_with_log_volume_eV": -0.02, "least_direct_gap_slope_with_log_volume_eV": -0.1, "hydrostatic_bulk_modulus_GPa": 37.4}, "ground_state": {"method": "r²SCAN", "program": "dft", "energy_above_hull_meV_per_atom": 0, "band_gap_eV": 4.94, "magnetic_order": "none"}, "notes_on_the_results": {"notes": ["With 2% less and more volume (steps of 0.02 in ln V), and the shape and atoms relaxed, the pressure changes by +0.79 and −0.71 GPa, which is a bulk modulus of 37.4 GPa. Each 1% of volume changes a by 0.40% and c by 0.21%.", "The r²SCAN gap changes by 0 meV when squeezed and by −1 meV when stretched, so dE/d ln V is −0.02 eV and dE/dP is 0.5 meV per GPa.", "The least direct gap changes by −2 meV when squeezed and by −6 meV when stretched, so its dE/d ln V is −0.10 eV and its dE/dP is 2.8 meV per GPa. The two sides differ, so that slope is rough.", "A slope of under 1 eV in the volume is within the method's error, so even its sign is unsure."]}, "run_times": {"this_property": ["r²SCAN relaxation in a fixed cell, 5 runs (13 atoms, 196 k-points): from 7 s (1 step) to 16 s (6 steps) on 16 vCPUs (AMD EPYC), summing to 57 s.", "r²SCAN single point with band energies, 3 runs (13 atoms, 49 k-points, bands at 27 k-points): 10 s each on 4 vCPUs (AMD EPYC), summing to 30 s.", "Together these used 17 vCPU-minutes."]}}